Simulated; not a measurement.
{"fragment": "CH3C(CH)OH", "formula": "C3H5O", "face": "RuAl(100)", "about": "Part of a network of reactions for the thermal atomic layer deposition of RuAl on itself. The slab was cut from the crystal at rev-vdW-DF2's lattice (a = 2.993 Å), and is 8.8 Å thick, with its lowest 57% of atoms held and Al outermost. In rev-vdW-DF2 it had the lowest surface energy of 8 endings of 5 low-index faces that aren't polar, each in its smallest cell, at chemical potentials midway between those of the film's equilibria with its two neighbouring solids. In rev-vdW-DF2's tests of this slab with Cl, CO and an adatom, a finer k-mesh than the energies' moved an energy of adsorption by up to 0.02 eV (0.9%), a wider cell (where the site was the same) by 0.02 eV (0.9%), and more held layers by 0.02 eV (1.2%), where the percentages are of those energies' mean size.", "method": "Plane-wave PAW DFT. rev-vdW-DF2 made the structures and vibrations, from starts that learned potentials proposed, and r²SCAN+rVV10, optB88-vdW and RPBE are single points on those structures. optB88-vdW is close kin to rev-vdW-DF2, so their agreement shows little, and RPBE has no dispersion, so it binds large fragments too weakly. A star marks what is adsorbed. Each fragment is alone in its cell on a clean face, where a film that grows is crowded and rough. Energies are electronic, with no zero-point energy unless they say so. The slab is Al48Ru36, with its lowest 48 atoms held, in a cell of 1.07 nm² by 27.5 Å, with a dipole correction. Its k-mesh is 2×2 shifted for structures and 3×3 for energies, which are extrapolated from a Gaussian smearing of 0.2 eV. Each energy had a search for lower electronic states. rev-vdW-DF2's also tested for a magnet, and the other methods have spin only where it found one. Free molecules and solids were relaxed in rev-vdW-DF2 too, in cells and meshes of their own, and each method has one cutoff for them and the slab. Atoms count as bonded within 1.22 times the sum of their covalent radii plus 0.1 Å, and hollows of different stacking aren't told apart. Wavenumbers are with the slab held still, so by the reduced mass the stretch of a bond to one of its atoms is too low, by up to about half where that atom is much the lighter.", "search": "The learned potential PET-MAD relaxed 112 starts, which were made by docking it at random sites. It then tried 64 changes to the lowest. Another learned potential relaxed 144 more starts. DFT relaxed 5 of the proposed structures.", "known_errors": ["Against 9 binding energies of H, O and small molecules on Ru, Rh and Ir, derived from measurements, the mean absolute error was 0.33 eV (29% of the mean size) in rev-vdW-DF2, 0.49 (43%) in r²SCAN+rVV10, 0.33 (29%) in optB88-vdW and 0.29 (25%) in RPBE. In rev-vdW-DF2, all of them were too strong. RPBE's error is mostly that of NH₃ and two alkanes, which it binds too weakly or not at all. In rev-vdW-DF2, 7 differences between them of over 0.2 eV (0.61 on average) were 25% off, and 100% had the right sign. So rev-vdW-DF2 missed our pass mark (0.2 eV and 25%, with differences under 50% off and 85% right in sign). Trends between faces are barely tested. No measured case had a halogen, a precursor or a large ligand, or was on Mo or a compound.", "A random 75 early fragments were searched again, about three times as hard and from another seed. In rev-vdW-DF2 that found a state over 0.1 eV lower (3% of a mean formation energy) in 6 of them, by at most 0.8 eV. The larger ones among them had had about 50 to 65 starts on PET-MAD, where later ones have 112."], "formation_energy_eV": {"reaction": "3 CH4(g) + H2O(g) → CH3C(CH)OH* + 4.5 H2(g)", "rev-vdW-DF2": 2.56, "r²SCAN+rVV10": 2.95, "optB88-vdW": 2.41, "RPBE": 3.51, "range": "1.10 eV, 38% of their mean size (0.54 eV without RPBE)", "signs": "agree"}, "in_rev-vdW-DF2": {"bonded": "C to 1 Al; O to 1 Al", "bonds_to_the_slab_Å": {"C1–Al(s)": [2.01], "O8–Al(s)": [2.0]}, "own_bonds_Å": {"C1–H2": 1.1, "C1–C3": 1.33, "C3–C4": 1.49, "C4–H5": 1.11, "C4–H6": 1.1, "C4–H7": 1.1, "C3–O8": 1.45, "O8–H9": 0.98}, "bader_charge_e": -0.93, "bader_charges_e": {"C1": -0.57, "H2": -0.0, "C3": 0.24, "C4": 0.03, "H5": -0.0, "H6": 0.01, "H7": 0.03, "O8": -1.23, "H9": 0.57}, "work_function_eV": {"clean": 3.36, "with_it": 2.86}, "largest_move_of_a_slab_atom_Å": 0.25, "poses_and_their_eV_above_it_on_the_structures_mesh": [["C to 1 Al; O to 1 Al", 0.0], ["C to 2 Al and 1 Ru; C to 1 Al; O to 1 Al", 0.14]], "structure_Å": "C1 0.00 0.00 2.23; H2 -0.69 0.49 2.93; C3 0.99 -0.62 2.86; C4 1.31 -0.75 4.32; H5 2.32 -0.34 4.55; H6 1.30 -1.80 4.65; H7 0.58 -0.18 4.91; O8 1.97 -1.36 2.08; H9 2.80 -1.50 2.58; Al(s) -0.28 0.14 0.24; Al(s) 2.15 -1.49 0.09"}, "doubts": ["Some of these results are doubtful; see the notes after them."], "notes_on_the_results": {"doubts": ["In DFT 1 of its 5 starts didn't stay whole, and the lowest of those became CH3CCH* + OH*, so this minimum may be a high and short-lived one, whose energy is no guide to how strongly the face binds it."]}, "run_times": ["a search for a fragment's poses with the learned potential PET-MAD (93 atoms): 659 s on 16 vCPUs (AMD EPYC).", "relaxations with a learned potential, and not DFT (93 atoms): 13 s on one shared H100.", "rev-vdW-DF2 relaxation of a slab, 6 runs (84 to 93 atoms): 28 to 431 s each on 16 vCPUs (AMD EPYC, Intel Xeon).", "rev-vdW-DF2 single point on a slab, with a search for lower electronic states, 3 runs (84 to 93 atoms): 16 to 222 s each on 16 vCPUs (AMD EPYC).", "r²SCAN+rVV10 single point on a slab, with a search for lower electronic states, 2 runs (84 to 93 atoms): 105 to 212 s each on 16 vCPUs (AMD EPYC).", "optB88-vdW single point on a slab, with a search for lower electronic states, 2 runs (84 to 93 atoms): 30 to 69 s each on 16 vCPUs (AMD EPYC).", "RPBE single point on a slab, with a search for lower electronic states, 2 runs (84 to 93 atoms): 25 to 58 s each on 16 vCPUs (AMD EPYC).", "rev-vdW-DF2 force constants of an adsorbate by finite differences in the DFT code, 2 runs (93 atoms): 328 to 595 s each on 16 vCPUs (AMD EPYC)."]}